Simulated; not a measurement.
{"step": "CH3C(C)N* → CH3CC* + N*", "face": "NiAl(110)", "about": "Part of a network of reactions for the thermal atomic layer deposition of NiAl on itself. The slab was cut from the crystal at rev-vdW-DF2's lattice (a = 2.881 Å), and is 6.2 Å thick, with its lowest 50% of atoms held and Al and Ni outermost. In rev-vdW-DF2 it had the lowest surface energy of 8 endings of 5 low-index faces that aren't polar, each in its smallest cell, at chemical potentials midway between those of the film's equilibria with its two neighbouring solids. In rev-vdW-DF2's tests of this slab with Cl, CO and an adatom, a finer k-mesh than the energies' moved an energy of adsorption by up to 0.02 eV (1.2%), a wider cell (where the site was the same) by 0.01 eV (1.1%), and more held layers by 0.04 eV (2.9%), where the percentages are of those energies' mean size.", "method": "Plane-wave PAW DFT in our DFT code. rev-vdW-DF2 made the structures and vibrations, from starts that learned potentials proposed, and r²SCAN+rVV10, optB88-vdW and RPBE are single points on those structures. optB88-vdW is close kin to rev-vdW-DF2, so their agreement shows little, and RPBE has no dispersion, so it binds large fragments too weakly. A star marks what is adsorbed. Each fragment is alone in its cell on a clean face, where a film that grows is crowded and rough. Energies are electronic, with no zero-point energy unless they say so. The slab is Al32Ni32, with its lowest 32 atoms held, in a cell of 0.94 nm² by 22.5 Å, with a dipole correction. Its k-mesh is 2×2 shifted for structures and 3×3 for energies, which are extrapolated from a Gaussian smearing of 0.2 eV. Each energy had a search for lower electronic states. rev-vdW-DF2's also tested for a magnet, and the other methods have spin only where it found one. Wavenumbers are with the slab held still, so by the reduced mass the stretch of a bond to one of its atoms is too low, by up to about half where that atom is much the lighter. Reactants and products are each at their lowest found, and apart, from runs that aren't among those timed here. Atoms count as bonded within 1.22 times the sum of their covalent radii plus 0.1 Å, and hollows of different stacking aren't told apart.", "search": "The learned potential PET-MAD began 18 scans and 40 guesses with the bonds half made, and refined the lowest, which it also tried at 24 other places. Another learned potential climbed from 32 copies of the lowest tops. DFT tried 3 of the lowest paths, and a lower one may exist. Moves between sites and conformers are taken to be faster than the step. One calculator jumped between all these structures, which is the likely cause of any warning on its trajectory's energy.", "known_errors": ["Against 15 barriers of small molecules on Ru, Rh, Ir and NiAl, derived from measurements (three are those of functionals that match molecular beams, one of them RPBE), the mean absolute error was 0.41 eV (46% of the mean size) in rev-vdW-DF2, 0.50 (55%) in r²SCAN+rVV10, 0.35 (39%) in optB88-vdW and 0.16 (18%) in RPBE. On average rev-vdW-DF2 put the 7 from the gas 0.56 eV (77%) too low, the 5 splittings on the surface 0.29 eV (31%) too low and the 3 recombinations 0.28 eV (22%) too high. In rev-vdW-DF2, 29 differences between them of over 0.2 eV (0.87 on average) were 58% off, and 86% had the right sign. So rev-vdW-DF2 missed our pass mark (0.2 eV and 25%, with differences under 50% off and 85% right in sign). RPBE met it. Trends between faces are barely tested. No measured case had a halogen, a precursor or a large ligand, or was on Mo or a silicide.", "A random 162 steps were searched again on PET-MAD alone, about three times as hard and from another seed. In rev-vdW-DF2 its top was over 0.1 eV lower (about 14% of a typical barrier) in 24, and that much higher in 11. Only 10 of the lower ones were converged saddles that lead to the products, and those were at most 0.5 eV lower.", "As a test of the program alone, VASP made r²SCAN+rVV10 single points on the same structures for 1099 steps of smaller fragments without spin. Its barriers differed from our DFT code's by a mean 0.004 eV (0.6% of their mean size), and by at most 0.03."], "outcome": "The top is a saddle that was converged on DFT's forces, with a negative curvature along its mode. DFT relaxations from its two sides gave the structures before and after it. Those could stop at 0.05 eV/Å, so either may be a shelf and no true minimum.", "top_above_the_reactants_eV": {"rev-vdW-DF2": 1.23, "r²SCAN+rVV10": 1.27, "optB88-vdW": 1.18, "RPBE": 1.2, "range": "0.09 eV, 7% of their mean size (0.09 eV without RPBE)"}, "reaction_energy_eV": {"rev-vdW-DF2": 0.04, "r²SCAN+rVV10": -0.06, "optB88-vdW": 0.0, "RPBE": 0.15, "range": "0.21 eV, of values near zero (0.10 eV without RPBE)", "signs": "differ"}, "rates": {"about": "By transition-state theory, at kT/h over the highest in free energy of the top and the two sides, with no tunnelling, diffusion or count of equivalent paths. Where two fragments meet, a constant is per site, and is to be multiplied by both coverages. The adsorbate's atoms vibrate harmonically on a rigid slab, with imaginary modes and those under 50 cm⁻¹ raised to that, which understates the entropy of what is loosely bound.", "°C": [200, 300, 400], "forward": {"rev-vdW-DF2_zero_point_change_to_the_top_eV": -0.08, "rev-vdW-DF2_prefactor_over_the_top_at_300_°C_per_s": "2.9e+13", "log10_rate_constant_per_s": {"rev-vdW-DF2": [1.0, 3.3, 4.9], "r²SCAN+rVV10": [0.6, 2.9, 4.6], "optB88-vdW": [1.7, 3.8, 5.3], "RPBE": [1.4, 3.6, 5.2], "range": [1.1, 0.9, 0.7], "range_without_RPBE": [1.1, 0.9, 0.7]}}, "backward": {"rev-vdW-DF2_zero_point_change_to_the_top_eV": -0.01, "rev-vdW-DF2_prefactor_over_the_top_at_300_°C_per_s": "6.3e+12", "log10_rate_constant_per_s": {"rev-vdW-DF2": [0.1, 2.4, 3.9], "r²SCAN+rVV10": [-1.3, 1.1, 2.9], "optB88-vdW": [0.3, 2.5, 4.1], "RPBE": [1.7, 3.7, 5.0], "range": [3.0, 2.6, 2.1], "range_without_RPBE": [1.6, 1.4, 1.2]}}}, "in_rev-vdW-DF2": {"apart": {"CH3C(C)N*": "C to 1 Al and 2 Ni; C to 1 Ni; N to 2 Al and 1 Ni", "CH3CC*": "C to 1 Al and 2 Ni; C to 1 Al and 1 Ni", "N*": "N to 3 Al and 2 Ni"}, "along_the_path": {"before": {"eV_against_the_top_on_the_structures_mesh": -1.21, "parting_C2–N7_Å": 1.39, "bonded": "C to 1 Al and 2 Ni; C to 1 Ni; N to 2 Al and 1 Ni"}, "top": {"eV_against_the_top_on_the_structures_mesh": 0.0, "parting_C2–N7_Å": 2.08, "bonded": "C to 1 Al and 2 Ni; C to 1 Ni; N to 2 Al and 1 Ni"}, "after": {"eV_against_the_top_on_the_structures_mesh": -0.76, "parting_C2–N7_Å": 3.21, "bonded": "C to 2 Al and 2 Ni; C to 1 Al and 1 Ni; N to 2 Al and 3 Ni"}}, "at_the_top": {"bonds_to_the_slab_Å": {"C1–Ni(s)": [1.91, 2.15], "C1–Al(s)": [2.03], "C2–Ni(s)": [2.02], "N7–Al(s)": [1.84, 1.85], "N7–Ni(s)": [2.05]}, "own_bonds_Å": {"C1–C2": 1.31, "C2–C3": 1.47, "C3–H4": 1.1, "C3–H5": 1.1, "C3–H6": 1.1}, "bader_charge_e": -2.45, "bader_charges_e": {"C1": -0.81, "C2": -0.17, "C3": 0.08, "H4": 0.04, "H5": 0.04, "H6": 0.04, "N7": -1.67}, "work_function_eV": {"clean": 4.89, "with_it": 4.35}, "d_band_centre_of_the_bonded_atoms_when_clean_eV": -1.53, "largest_move_of_a_slab_atom_Å": 0.2, "wavenumbers_cm-1": "413i 95 140 155 260 296 317 387 417 454 678 924 967 1017 1343 1404 1415 1628 2930 2986 3030", "structure_Å": "C1 0.00 0.00 1.14; C2 -0.26 -1.09 1.82; C3 -0.73 -1.63 3.10; H4 -1.02 -2.69 3.01; H5 -1.60 -1.05 3.45; H6 0.06 -1.55 3.86; N7 0.89 -2.57 0.93; Al(s) -1.47 0.88 0.05; Ni(s) -0.64 -1.66 -0.08; Ni(s) 1.16 0.90 -0.08; Al(s) 2.06 -1.43 0.07; Al(s) 0.18 -4.06 0.09"}}, "run_times": ["a search for a fragment's poses with the learned potential PET-MAD (71 atoms): 470 s on 16 vCPUs (AMD EPYC).", "a search for a step's saddles with the learned potential PET-MAD (71 atoms): 296 s on 16 vCPUs (AMD EPYC).", "rev-vdW-DF2 search for a saddle and its ends in our DFT code, with the learned potential PET-MAD choosing the steps, 2 runs (71 atoms): 335 to 509 s each on 16 vCPUs (AMD EPYC).", "rev-vdW-DF2 relaxation of a slab in our DFT code (64 atoms): 23 s on 16 vCPUs (AMD EPYC).", "rev-vdW-DF2 single point on a slab in our DFT code, with a search for lower electronic states, 3 runs (64 to 71 atoms): 11 to 257 s each on 16 vCPUs (AMD EPYC).", "r²SCAN+rVV10 single point on a slab in our DFT code, with a search for lower electronic states, 2 runs (64 to 71 atoms): 71 to 106 s each on 16 vCPUs (AMD EPYC).", "optB88-vdW single point on a slab in our DFT code, with a search for lower electronic states, 2 runs (64 to 71 atoms): 18 to 43 s each on 16 vCPUs (AMD EPYC).", "RPBE single point on a slab in our DFT code, with a search for lower electronic states, 2 runs (64 to 71 atoms): 17 to 34 s each on 16 vCPUs (AMD EPYC).", "searches for saddles and their ends with a learned potential, and not DFT (71 atoms): 24 s on one shared H100.", "rev-vdW-DF2 force constants of an adsorbate by finite differences in our DFT code, 2 runs (71 atoms): 241 to 318 s each on 16 vCPUs (AMD EPYC)."]}